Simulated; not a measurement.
{"formula": "RbNaZnS2", "space_group": "C2/c", "property": "electric field gradients and quadrupole couplings", "method": {"name": "r²SCAN+rVV10", "program": "dft", "known_error": "In our tests on 74 crystals, 83 quadrupole couplings of various elements lay typically 10% from the measured ones, and within 25% four times in five, though small ones can be far off."}, "notes": ["The gradients are for atoms at rest. Vzz is the tensor's principal value of largest size. A coupling is the size of eQVzz/h, for the isotope's tabulated quadrupole moment Q (Stone, IAEA, INDC(NDS)-0833, 2021).", "The remaining notes are on the crystal's structure and ground state.", "The gap in r²SCAN+rVV10 is typically 20 to 30% too narrow, by our tests."], "values": {"sites": {"Rb": {"Vzz_1e21_V_per_m2": 4.08, "asymmetry": 0.29, "isotope": "87Rb", "quadrupole_coupling_size_MHz": 13.2, "highest_NQR_line_MHz": 6.67}, "Na": {"Vzz_1e21_V_per_m2": 1.06, "asymmetry": 0.14, "Vzz_axis": "at 69° to its shortest bond (to S)", "isotope": "23Na", "quadrupole_coupling_size_MHz": 2.67, "highest_NQR_line_MHz": 1.34}, "Zn": {"Vzz_1e21_V_per_m2": -2.6, "asymmetry": 0.27, "isotope": "67Zn", "quadrupole_coupling_size_MHz": 7.67, "highest_NQR_line_MHz": 2.27}, "S": {"Vzz_1e21_V_per_m2": -4.96, "asymmetry": 0.66, "isotope": "33S", "quadrupole_coupling_size_MHz": 8.33, "highest_NQR_line_MHz": 4.45}}}, "structure": {"cell": {"a": 8.029, "b": 11.631, "c": 6.39, "beta": 123.35}, "sites": [["Rb", "4e", 0, 0.1218, 0.25], ["Na", "4e", 0, 0.7609, 0.25], ["Zn", "4e", 0, 0.4963, 0.25], ["S", "8f", 0.1837, 0.3929, 0.1288]], "relaxed_in": "r²SCAN+rVV10", "starting_structure": "a calculated one, made by putting other elements into a structure from the Materials Project or the Crystallography Open Database and relaxing it with the learned potential PET-OMat"}, "ground_state": {"method": "r²SCAN+rVV10", "program": "dft", "energy_above_hull_meV_per_atom": 17, "magnetic_order": "none"}, "run_times": {"this_property": ["r²SCAN+rVV10 single point with electric field gradients (10 atoms, 160 k-points): 13 s on 16 vCPUs (Intel Xeon)."]}}